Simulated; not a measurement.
{"formula": "Bi2O2Te", "space_group": "I4/mmm", "property": "pair of antisites", "of": {"defect": "Bi and Te on each other's sites", "charge": 0}, "method": {"name": "r²SCAN supercell, relaxed in a fixed cell", "program": "dft", "known_error": "It wasn't checked against measurement; in seven tests a larger cell changed it by up to 0.34 eV, and may change it by more where the two atoms aren't neighbours or leave their sites."}, "notes": ["Two nearby atoms of unlike elements, from among Bi and Te, were exchanged in a supercell of 60 atoms that repeats every 11.3 Å, and all atoms were relaxed in the fixed cell.", "Only the neutral defect was calculated, though in a crystal with a gap a charged one may cost less.", "The values leave out spin–orbit coupling.", "The remaining notes are on the crystal's structure and ground state.", "Without spin–orbit coupling, the gap in r²SCAN of a compound of Pb, Bi or Po can be far wider than the real one, as it is in PbTe and Bi₂Te₃.", "With spin–orbit coupling a gap in r²SCAN is usually too narrow, so it needn't be nearer the real one than the gap without."], "structure": {"cell": {"a": 3.989, "c": 12.79}, "sites": [["Bi", "4e", 0, 0, 0.3458], ["O", "4d", 0, 0.5, 0.25], ["Te", "2a", 0, 0, 0]], "relaxed_in": "r²SCAN", "starting_structure": "a calculated one from the Materials Project"}, "values": {"energy_to_exchange_two_nearby_atoms_eV": 2.97}, "ground_state": {"method": "r²SCAN", "program": "dft", "energy_above_hull_meV_per_atom": 0, "magnetic_order": "none"}, "notes_on_the_results": {"notes": ["The pair is Bi–Te (3.44 Å), whose exchange takes 2.97 eV.", "The mean distance to the atoms that were nearest to each site goes from 2.34 to 2.48 Å with Te on Bi's site and from 3.60 to 3.59 Å with Bi on Te's site. The only distance that shortens by 0.4 Å or more, to under 3.6 Å, is Bi–Te, from 3.44 to 2.90 Å.", "The crystal's gap in r²SCAN is 0.13 eV, and the swap leaves no level deep in it, and no free electrons or holes.", "A learned potential (PET-OMat) gave DFT its first guess, and found no other low minimum by pushing the atoms around this pair, leaving aside any in which it goes back."]}, "run_times": {"this_property": ["The learned potential PET-OMat, relaxations of a supercell with an antisite pair (60 atoms, 1 defect position): 52 s on 16 vCPUs (AMD EPYC).", "r²SCAN relaxation in a fixed cell, 2 runs (60 atoms, 2×2×2 k-mesh): 2.3 min (5 steps) and 3.0 min (9 steps) on 16 vCPUs (AMD EPYC).", "r²SCAN single point, 3 runs (60 atoms): from 1.9 min to 4.8 min (both of those: 2×2×2 k-mesh, spin-polarised) on 16 vCPUs, summing to 9.0 min.", "r²SCAN single point, 2 runs (5 atoms): 5 s (96 k-points) and 15 s (540 k-points) on 4 vCPUs (AMD EPYC).", "Together these used 4.1 vCPU-hours.", "Its runs, timed or not, include those on the perfect crystal."]}}